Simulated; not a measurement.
{"formula": "CeCr2Si2C", "space_group": "P4/mmm", "property": "optical response and colour of a metal", "method": {"name": "r²SCAN", "program": "dft", "known_error": "In our tests on 21 metals, its reflectance near 633 nm missed the measured one by 4 percentage points in the median, but by 19 to 28 in copper, TiN and AuAl₂, and in an earlier test by 38 in VN."}, "notes": ["The spectrum is that of independent particles, without local fields or spin–orbit coupling. The free electrons' damping isn't calculated, but taken as 0.1 eV. The transitions between bands are smeared by 0.1 eV, and their lifetimes, which would smooth peaks and dips, are left out.", "A reflectance is a flat surface's at normal incidence, and the colour is that of its mirror reflection in daylight. They and ε are means over polarisations. The film is free-standing and has that mean ε, and the sunlight is AM1.5G. The sphere is far smaller than the wavelength, and a value for a range is a mean over photon energy.", "These are the figures of the magnetic order that is given, and can change much with that order. The plasma energy and colour can be far off if the moments are false. Correlation, which makes the electrons of a narrow f band heavier, is left out, so the real plasma energies are probably lower. r²SCAN misplaces the f levels of Ce, so the transitions from or to them are unreliable.", "The lowest plasmon is taken as the first energy at which ε₁ rises through zero with an ε₂ under 2, or under 5 if that zero is sharp. The strongest peak of energy loss can lie far higher. Over 8 eV ε₁ often grazes zero, so the plasmon can be many eV wide, and another zero could have counted. Its energy hasn't been tested against measurement.", "The remaining notes are on the crystal's structure and ground state.", "r²SCAN leaves the 4f electron of trivalent Ce at the Fermi level, which can make an insulator a metal. A partly filled 4f shell has several states in r²SCAN, and a calculation can end in one that is up to 0.1 eV per atom above the lowest.", "r²SCAN can give a metal moments that are too large, or that the real one lacks, and can choose the wrong order."], "values": {"unscreened_plasma_energy_of_free_electrons_eV": 2.7, "least_unscreened_plasma_energy_over_polarisations_eV": 2.45, "polarisation_of_plasmon_and_onset": "across c", "lowest_plasmon_eV": 17.03, "interband_onset_eV": null, "reflectance_percent": {"450 nm": 45, "550 nm": 44, "633 nm": 48, "650 nm": 48}, "permittivity_at_633_nm": {"ε1": 4.1, "ε2": 17}, "interband_ε2": {"0.5 eV": 36, "0.75 eV": 32, "1 eV": 34, "1.25 eV": 34, "1.5 eV": 22, "2 eV": 17, "3 eV": 14, "5 eV": 12}, "colour_CIELAB": {"L*": 73, "a*": 2, "b*": 1, "C*": 2}, "sunlight_absorbed_by_an_opaque_piece_percent": 48, "daylight_through_a_10_nm_film_percent": 29, "width_of_hyperbolic_range_eV": 0.0, "absorption_of_a_small_sphere_in_water_um2_per_um3": {"400 to 700 nm": 13, "700 to 1350 nm": 5.3}, "mean_interband_ε2_from_800_to_2500_nm": 32}, "structure": {"cell": {"a": 3.979, "c": 5.407}, "sites": [["Ce", "1a", 0, 0, 0], ["Cr", "2e", 0, 0.5, 0.5], ["Si", "2h", 0.5, 0.5, 0.2199], ["C", "1b", 0, 0, 0.5]], "relaxed_in": "r²SCAN", "starting_structure": "a measured one from the Crystallography Open Database"}, "ground_state": {"method": "r²SCAN", "program": "dft", "energy_above_hull_meV_per_atom": 0, "magnetic_order": "ferromagnetic"}, "notes_on_the_results": {"notes": ["The free electrons' plasma energy is 2.70 eV (2.8 across c and 2.4 along c). The plasmon is given for light polarised across c, where the crystal conducts best. That polarisation's ε₁ first rises through zero at 0.66 eV, but with an ε₂ of 36 that is too damped to count as a plasmon. The lowest zero that is sharp, or has little loss, is the plasmon at 17.03 eV.", "For light polarised across c, the ε₂ of the transitions between bands is already over 1 at 0.3 eV, the lowest energy that is looked at, so no onset is given. A clear window, in which it stays under 1 just above the plasmon, is looked for only where the plasmon lies under 5 eV.", "At 633 nm, depending on the polarisation, it reflects 46% across c and 51% along c, a contrast of 5 points.", "The absorption of a small sphere of it in water has no strong, clear peak between 0.5 and 5 eV, but rises to 41 μm² per μm³ by 5 eV. The sphere's plasmon needs ε₁ near −3.5 and a small ε₂.", "From 4.78 eV to 5.63 eV, ε₁ is negative for one polarisation and positive for another, and that is the widest of several such stretches. But to count as hyperbolic it has to be larger in size than ε₂ in both, and no such range is 0.05 eV wide. Within that stretch it comes nearest at 5.20 eV, where ε is −0.84 + 11i across c and 1.6 + 11i along c."]}, "run_times": {"this_property": ["r²SCAN single point with independent-particle optics (6 atoms, 1,200 k-points, 49 empty bands, spin-polarised): 8.4 min on 4 vCPUs (AMD EPYC)."]}}